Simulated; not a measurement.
{"formula": "Rh3Sn", "space_group": "I4/mmm", "property": "Mössbauer parameters", "of": {"nucleus": "119Sn"}, "method": {"name": "r²SCAN", "program": "dft", "known_error": "In our tests its isomer shifts missed 27 measured ones by 0.12 mm/s on average, and its splittings were typically a quarter off, and too large for tin(II)."}, "notes": ["The parameters are for atoms at rest. Velocities are for the γ ray of 23.87 keV. The splitting has the sign of eQVzz, for the excited level's tabulated quadrupole moment Q of −132 mb (Stone, IAEA, INDC(NDS)-0833, 2021).", "The hyperfine field rests on the calculated magnetic order, leaves out its orbital and dipolar parts, and isn't given as a value. At Sb in Pd₂MnSb it was 15% too large (Phys. Rev. C 13, OSTI 7362589).", "The isomer shift is against CaSnO₃ or SnO₂, from the density at the nucleus by a straight line that is fitted to the measured shifts of 27 sites. How well it ranks similar crystals hasn't been tested.", "Spin–orbit coupling is left out, which can move the gradients at and beside Sn. In our tests it moved some heavy elements' by next to nothing, and Bi's in Bi₂Se₃ by over half.", "The gradients are those of the magnetic state, whose order, uneven filling of the orbitals or slight distortion can give a site a gradient or an asymmetry that the structure's symmetry forbids.", "The remaining notes are on the crystal's structure and ground state.", "The magnetic orders were compared without spin–orbit coupling, which is strong on Rh, and can change which is lowest."], "caution": "The crystal's structure or ground state is in some doubt; see the notes after the results.", "values": {"sites": {"Sn": {"isomer_shift_mm_per_s": 1.34, "quadrupole_splitting_mm_per_s": 0.16, "Vzz_1e21_V_per_m2": -1.89, "asymmetry": 0, "Vzz_axis": "along c", "contact_hyperfine_field_T": null}}}, "structure": {"cell": {"a": 3.996, "c": 7.579}, "sites": [["Rh", "2a", 0, 0, 0], ["Rh", "4d", 0, 0.5, 0.25], ["Sn", "2b", 0, 0, 0.5]], "relaxed_in": "r²SCAN", "starting_structure": "a calculated one from the Materials Project"}, "ground_state": {"method": "r²SCAN", "program": "dft", "energy_above_hull_meV_per_atom": 21, "magnetic_order": "ferromagnetic"}, "notes_on_the_results": {"notes": ["At Sn the calculation gives a contact hyperfine field of −2.5 T, counted as positive along the crystal's net spin moment.", "By Löwdin's projections, Sn's valence shell holds 1.31 s and 2.71 p electrons, of which the p orbital along the axis of Vzz holds 0.93 electrons, and the two across it 0.89 each on average. These counts move charge from anions to cations, so they compare only between sites with like neighbours, and to about 0.03 electron. In our tests an imbalance of under 0.2 electron followed the gradient poorly. In a few test crystals an s electron was worth about +3.6 mm/s of shift, and a p electron −0.4.", "The remaining notes are on the crystal's structure and ground state.", "The crystal lies 21 meV per atom above another structure of this formula, one from our own calculations in space group I4/mmm too but with its atoms arranged differently.", "DFT often gives a metal weak moments that the real one lacks, so this one's may not be real."]}, "run_times": {"this_property": ["r²SCAN single point with electric field gradients, 2 runs (4 atoms, spin-polarised): 30 s (6,615 k-points) and 57 s (16,000 k-points) on 16 vCPUs (AMD EPYC).", "r²SCAN single point (4 atoms, 3,456 k-points, spin-polarised): 38 s on 4 vCPUs (AMD EPYC).", "Together these used 26 vCPU-minutes."]}}